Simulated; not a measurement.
{"formula": "RhPt3Cu", "space_group": "P2_1/m", "property": "magnetic ground state among collinear orders", "method": {"name": "r²SCAN", "program": "dft", "known_error": "On metals with no moment on V to Ni or in an f shell in our tests, it told rightly whether a magnet has a net moment or is an antiferromagnet in 4 of 7, gave moments to 7 of 18 that have no magnetic order, and made weak magnets' moments several times too large. Its competing phases and elements may have used any of our builds. Put on one zero, their energies agreed within 0.13 meV per atom in nine of ten, but about one magnetic run in fifty ended in another state."}, "notes": ["The moments are spins alone, and a site's is that within a sphere whose radius is about 0.4 of its atom's shortest bond.", "A label such as Pt1 counts that element's sites, in the structure's order.", "The values with spin–orbit coupling rest on a further run, with no atom moved and the spins started along c. All the others leave it out.", "The polarisation is averaged over about 0.1 eV.", "The magnetic orders were compared without spin–orbit coupling, which is strong on Rh, and can change which is lowest.", "r²SCAN can give a metal moments that are too large, or that the real one lacks, and can choose the wrong order."], "caution": "Some of these results are doubtful; see the notes after them.", "structure": {"cell": {"a": 4.691, "b": 4.526, "c": 7.172, "beta": 108.89}, "sites": [["Rh", "2e", 0.131, 0.25, 0.1026], ["Pt", "2e", 0.3311, 0.25, 0.4919], ["Pt", "2e", 0.5399, 0.25, 0.9035], ["Pt", "2e", 0.9412, 0.25, 0.7019], ["Cu", "2e", 0.7327, 0.25, 0.301]], "relaxed_in": "r²SCAN", "starting_structure": "a calculated one from the Alexandria database"}, "values": {"magnetic_order": "ferromagnetic", "kind_of_order_is_decided_in_this_method": false, "net_moment_μB_per_formula_unit": 1.4, "magnetisation_T": 0.23, "site_moments_μB": {"Rh": 0.75, "Pt1": 0.15, "Pt2": 0.27, "Pt3": 0.22, "Cu": 0.05}, "spin_polarisation_at_fermi_level_percent": 16, "with_spin_orbit": {"sizes_of_spin_moments_μB": {"Rh": 0.55, "Pt": 0.15}, "net_spin_moment_μB_per_formula_unit": 1.0}, "without_it_on_the_same_k_points": {"sizes_of_spin_moments_μB": {"Rh": 0.73, "Pt": {"from": 0.15, "to": 0.27}}, "net_spin_moment_μB_per_formula_unit": 1.37}, "list_of_orders": [{"order": "parallel spins", "energy_meV_per_magnetic_atom": 0}, {"order": "spins opposed in none of the Rh–Rh pairs at 4.69 Å and all of the Pt2–Rh pairs at 5.44 Å", "energy_meV_per_magnetic_atom": 4.1}, {"order": "spins opposed in all of the Rh–Rh pairs at 4.69 Å (0.5 μB on Rh and 0.1 μB on Pt)", "energy_meV_per_magnetic_atom": 13.7}]}, "ground_state": {"method": "r²SCAN", "program": "dft", "energy_above_hull_meV_per_atom": 89}, "notes_on_the_results": {"notes": ["By their coarse meshes of k-points, the list's energies can be several meV off.", "The magnetic order is undecided, since the lowest states are too close to rank with confidence. One of them has opposed spins and no net moment, and the values are for another.", "This is the lowest state found from 27 collinear starts. The list's distances and energies, per Rh, are from rougher runs with fewer k-points, on the structure relaxed from parallel spins. With the two compared states relaxed and with the full k-points, the best other state lies 1.3 meV per Rh higher. The list leaves out the state without moments, which lies at +13.9."]}}